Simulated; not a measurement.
{"step": "Al(Me-amd)Cl* → Al(Me-amd)* + Cl*", "abbreviations": {"Me-amd": "N,N'-dimethylacetamidinate, C4H9N2"}, "face": "RhAl(110)", "about": "Part of a network of reactions for the thermal atomic layer deposition of RhAl on itself. The slab was cut from the crystal at rev-vdW-DF2's lattice (a = 2.990 Å), and is 6.4 Å thick, with its lowest 50% of atoms held and Al and Rh outermost. In rev-vdW-DF2 it had the lowest surface energy of 8 endings of 5 low-index faces that aren't polar, each in its smallest cell, at chemical potentials midway between those of the film's equilibria with its two neighbouring solids. In rev-vdW-DF2's tests of this slab with Cl, CO and an adatom, a finer k-mesh than the energies' moved an energy of adsorption by up to 0.04 eV (2.3%), a wider cell (where the site was the same) by 0.009 eV (0.5%), and more held layers by 0.06 eV (3.7%), where the percentages are of those energies' mean size.", "method": "Plane-wave PAW DFT in our DFT code. rev-vdW-DF2 made the structures and vibrations, from starts that learned potentials proposed, and r²SCAN+rVV10, optB88-vdW and RPBE are single points on those structures. optB88-vdW is close kin to rev-vdW-DF2, so their agreement shows little, and RPBE has no dispersion, so it binds large fragments too weakly. A star marks what is adsorbed. Each fragment is alone in its cell on a clean face, where a film that grows is crowded and rough. Energies are electronic, with no zero-point energy unless they say so. The slab is Al32Rh32, with its lowest 32 atoms held, in a cell of 1.01 nm² by 25 Å, with a dipole correction. Its k-mesh is 2×2 shifted for structures and 3×3 for energies, which are extrapolated from a Gaussian smearing of 0.2 eV. Each energy had a search for lower electronic states. rev-vdW-DF2's also tested for a magnet, and the other methods have spin only where it found one. Wavenumbers are with the slab held still, so by the reduced mass the stretch of a bond to one of its atoms is too low, by up to about half where that atom is much the lighter. Reactants and products are each at their lowest found, and apart, from runs that aren't among those timed here. Atoms count as bonded within 1.22 times the sum of their covalent radii plus 0.1 Å, and hollows of different stacking aren't told apart.", "search": "The learned potential PET-MAD began 18 scans and 40 guesses with the bonds half made, and refined the lowest, which it also tried at 24 other places. Another learned potential climbed from 32 copies of the lowest tops. DFT tried 2 of the lowest paths, and a lower one may exist. Moves between sites and conformers are taken to be faster than the step. One calculator jumped between all these structures, which is the likely cause of any warning on its trajectory's energy.", "known_errors": ["Against 15 barriers of small molecules on Ru, Rh, Ir and NiAl, derived from measurements (three are those of functionals that match molecular beams, one of them RPBE), the mean absolute error was 0.41 eV (46% of the mean size) in rev-vdW-DF2, 0.50 (55%) in r²SCAN+rVV10, 0.35 (39%) in optB88-vdW and 0.16 (18%) in RPBE. On average rev-vdW-DF2 put the 7 from the gas 0.56 eV (77%) too low, the 5 splittings on the surface 0.29 eV (31%) too low and the 3 recombinations 0.28 eV (22%) too high. In rev-vdW-DF2, 29 differences between them of over 0.2 eV (0.87 on average) were 58% off, and 86% had the right sign. So rev-vdW-DF2 missed our pass mark (0.2 eV and 25%, with differences under 50% off and 85% right in sign). RPBE met it. Trends between faces are barely tested. No measured case had a halogen, a precursor or a large ligand, or was on Mo or a silicide.", "In all 26 whole reactions that were checked against tabulated enthalpies (of metal halides, carbonyls and RuO₄), all four methods put the way from the gaseous precursor to the film too far uphill, by a mean 1.6 to 1.9 eV a molecule (47% to 57% of the mean size). Their spread doesn't show this error, and how it's shared among the steps is unknown.", "A random 162 steps were searched again on PET-MAD alone, about three times as hard and from another seed. In rev-vdW-DF2 its top was over 0.1 eV lower (about 14% of a typical barrier) in 24, and that much higher in 11. Only 10 of the lower ones were converged saddles that lead to the products, and those were at most 0.5 eV lower.", "As a test of the program alone, VASP made r²SCAN+rVV10 single points on the same structures for 1099 steps of smaller fragments without spin. Its barriers differed from our DFT code's by a mean 0.004 eV (0.6% of their mean size), and by at most 0.03."], "outcome": "The top is a saddle that was converged on DFT's forces, with a negative curvature along its mode. DFT relaxations from its two sides gave the structures before and after it. Those could stop at 0.05 eV/Å, so either may be a shelf and no true minimum.", "top_above_the_reactants_eV": {"rev-vdW-DF2": 0.34, "r²SCAN+rVV10": 0.3, "optB88-vdW": 0.42, "RPBE": 0.08, "range": "0.34 eV, 119% of their mean size (0.12 eV without RPBE)"}, "reaction_energy_eV": {"rev-vdW-DF2": 0.07, "r²SCAN+rVV10": -0.03, "optB88-vdW": 0.19, "RPBE": -0.19, "range": "0.38 eV, 317% of their mean size (0.22 eV without RPBE)", "signs": "differ, but only by RPBE's"}, "rates": {"about": "By transition-state theory, at kT/h over the highest in free energy of the top and the two sides, with no tunnelling, diffusion or count of equivalent paths. Where two fragments meet, a constant is per site, and is to be multiplied by both coverages. The adsorbate's atoms vibrate harmonically on a rigid slab, with imaginary modes and those under 50 cm⁻¹ raised to that, which understates the entropy of what is loosely bound.", "°C": [200, 300, 400], "forward": {"rev-vdW-DF2_zero_point_change_to_the_top_eV": -0.04, "rev-vdW-DF2_prefactor_over_the_top_at_300_°C_per_s": "6.0e+13", "log10_rate_constant_per_s": {"rev-vdW-DF2": [10.5, 11.1, 11.6], "r²SCAN+rVV10": [10.9, 11.5, 11.9], "optB88-vdW": [9.7, 10.4, 11.0], "RPBE": [13.0, 13.1, 13.1], "range": [3.3, 2.7, 2.1], "range_without_RPBE": [1.2, 1.1, 0.9]}}, "backward": {"rev-vdW-DF2_zero_point_change_to_the_top_eV": -0.01, "rev-vdW-DF2_prefactor_over_the_top_at_300_°C_per_s": "4.7e+12", "log10_rate_constant_per_s": {"rev-vdW-DF2": [9.9, 10.4, 10.8], "r²SCAN+rVV10": [9.2, 9.8, 10.3], "optB88-vdW": [10.3, 10.7, 11.0], "RPBE": [9.7, 10.1, 10.4], "range": [1.1, 0.9, 0.7], "range_without_RPBE": [1.1, 0.9, 0.7]}}}, "in_rev-vdW-DF2": {"apart": {"Al(Me-amd)Cl*": "Al to 1 Al and 1 Rh; N to 1 Al", "Al(Me-amd)*": "Al to 2 Al and 2 Rh", "Cl*": "Cl to 1 Al and 2 Rh"}, "along_the_path": {"before": {"eV_against_the_top_on_the_structures_mesh": -0.28, "parting_Al1–Cl17_Å": 2.21, "bonded": "Al to 2 Al and 1 Rh"}, "top": {"eV_against_the_top_on_the_structures_mesh": 0.0, "parting_Al1–Cl17_Å": 2.77, "bonded": "Al to 2 Al and 2 Rh; Cl to 1 Al"}, "after": {"eV_against_the_top_on_the_structures_mesh": -0.04, "parting_Al1–Cl17_Å": 3.4, "bonded": "Al to 2 Al and 2 Rh; Cl to 1 Al and 2 Rh"}}, "at_the_top": {"bonds_to_the_slab_Å": {"Al1–Rh(s)": [2.51, 2.58], "Al1–Al(s)": [2.77, 3.08], "Cl17–Al(s)": [2.41]}, "own_bonds_Å": {"Al1–N6": 1.94, "C2–N6": 1.44, "Al1–C7": 2.36, "N6–C7": 1.34, "C7–C8": 1.49, "Al1–N12": 1.93, "C7–N12": 1.34, "N12–C13": 1.44, "Al1–Cl17": 2.77}, "bader_charge_e": 0.38, "bader_charges_e": {"Al1": 1.96, "C2": 0.37, "N6": -1.36, "C7": 0.99, "C8": 0.02, "N12": -1.37, "C13": 0.37, "Cl17": -0.75}, "work_function_eV": {"clean": 5.05, "with_it": 3.62}, "d_band_centre_of_the_bonded_atoms_when_clean_eV": -1.61, "largest_move_of_a_slab_atom_Å": 0.1, "wavenumbers_cm-1": "61i 21 37 42 54 64 71 88 100 112 129 149 180 184 229 254 272 309 496 555 579 584 797 931 1011 1065 1087 1107 1125 1137 1255 1347 1382 1401 1420 1425 1439 1442 1445 1447 1501 1519 2891 2895 2936 2945 2952 2988 2990 3008 3056", "structure_Å": "Al1 0.00 0.00 1.93; C2 1.44 2.00 3.99; H3 1.70 2.62 3.11; H4 2.38 1.74 4.50; H5 0.83 2.63 4.66; N6 0.71 0.85 3.52; C7 0.39 -0.23 4.25; C8 0.68 -0.43 5.70; H9 1.14 -1.42 5.86; H10 1.34 0.35 6.09; H11 -0.26 -0.42 6.27; N12 -0.25 -1.12 3.48; C13 -0.75 -2.40 3.92; H14 0.05 -3.06 4.29; H15 -1.51 -2.30 4.71; H16 -1.22 -2.90 3.06; Cl17 -2.42 1.33 2.13; Al(s) -1.48 1.20 -0.09; Al(s) 2.02 -1.30 -0.01; Rh(s) -0.59 -1.25 -0.17; Rh(s) 1.09 1.13 -0.12"}}, "run_times": ["a search for a fragment's poses with the learned potential PET-MAD (81 atoms): 586 s on 16 vCPUs (AMD EPYC).", "a search for a step's saddles with the learned potential PET-MAD (81 atoms): 1,272 s on 16 vCPUs (AMD EPYC).", "rev-vdW-DF2 search for a saddle and its ends in our DFT code, with the learned potential PET-MAD choosing the steps (81 atoms): 682 s on 16 vCPUs (AMD EPYC).", "rev-vdW-DF2 relaxation of a slab in our DFT code (64 atoms): 21 s on 16 vCPUs (AMD EPYC).", "rev-vdW-DF2 single point on a slab in our DFT code, with a search for lower electronic states, 3 runs (64 to 81 atoms): 12 to 206 s each on 16 vCPUs (AMD EPYC).", "r²SCAN+rVV10 single point on a slab in our DFT code, with a search for lower electronic states, 2 runs (64 to 81 atoms): 72 to 95 s each on 16 vCPUs (AMD EPYC).", "optB88-vdW single point on a slab in our DFT code, with a search for lower electronic states, 2 runs (64 to 81 atoms): 21 to 55 s each on 16 vCPUs (AMD EPYC, Intel Xeon).", "RPBE single point on a slab in our DFT code, with a search for lower electronic states, 2 runs (64 to 81 atoms): 18 to 48 s each on 16 vCPUs (AMD EPYC, Intel Xeon).", "searches for saddles and their ends with a learned potential, and not DFT (81 atoms): 34 s on one shared H100.", "rev-vdW-DF2 force constants of an adsorbate by finite differences in our DFT code, 3 runs (81 atoms): 372 to 642 s each on 16 vCPUs (AMD EPYC, Intel Xeon)."]}